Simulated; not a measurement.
{"material": "amorphous HfSiO₄", "defect": "Nb in place of Si", "method": "These results are calculated by density functional theory, in the hybrid HSE06 unless a key names another functional. The film is modelled by 6 periodic cells, with no surface, which were chosen from 8 for a low energy, a wide gap and few dangling bonds. First the learned potential PET-MAD-S 1.6 quenched them from the melt at about 70 K/ps, with springs to keep hot anions from pairing. r²SCAN then aged each by keeping whichever of over 100 local disturbances lowered it, and r²SCAN+rVV10 relaxed it to zero stress. Plain r²SCAN then relaxed its atoms once more. Each site is a random Si atom of a cell. The film only relaxes about the defect, and isn't melted or annealed with it, so an impurity that was there during growth may be bonded otherwise. Our plane-wave PAW DFT code relaxed each charge at fixed volume and spin, first in r²SCAN (500 eV) from distorted starts and from the neighbouring charges' structures, and then in HSE06 (450 eV) from the best of those, at Γ. Spin–orbit coupling and zero-point motion are left out. Charged cells have Kumagai and Oba's correction, and vertical levels that of Gake et al., both in our own code, with the film's dielectric constants from perturbation theory in r²SCAN, at Γ in one to three of its cells.", "known_error": "In our tests, mostly on vacancies, H and main-group guests in oxides and nitrides, a site's thermodynamic level in HSE06 moved by 0.05 eV in VASP at the same structures (root mean square), by 0.2 in a cell four times as large, and by 0.2 with 60% more starts, which moved a mean of six sites by 0.1. Most hardly moved, and a few by 1 eV or more. Those starts moved HSE06's vertical levels by 0.4 eV, and formation energies in both HSE06 and r²SCAN by 0.2, apart from two sites in Si₃N₄. Where we compared them, HSE06's gaps of such cells lay from about 1.5 eV under measured ones (SiO₂ and AlN) to about 1 over (Nb₂O₅), so whether a level near an edge is in a real film's gap isn't settled.", "check_against_measurements": "In HSE06, eleven vertical levels in amorphous oxides were 0.9 eV from measured absorption, photoemission and detrapping energies (root mean square), which misses our bar of 0.6, though an absorption also has the attraction that these leave out. The error in a change was 1.2 eV, against 2.1 for predicting none. HSE06's thermodynamic levels in two silicate glasses failed against redox potentials in melts: under 80% of pairs were in order, and changes were worse than predicting none. A melt compensates each charge and these cells don't, and the errors follow the defect's charge, by about 1 eV for each unit.", "definitions": "A level is the Fermi level at which two relaxed charges are equal in energy, whatever barrier lies between them. A vertical level keeps the atoms of its first charge, and has no attraction between electron and hole. Each method's edges are its own highest filled and lowest empty levels of the same cell with nothing added. They can be tail states, and they and the film's own traps can lie on the miscoordinated atoms that a fast quench leaves. U is the level at which a charge gains an electron less that at which it loses one. It is given only at sites where every carrier is on or beside the defect, and the spin on the Nb changes in both steps with no bond between anions made or broken, so its mean needn't be the difference of the mean levels. A carrier counts as spread if under about half of it lies in a sphere of 15 atoms' volume. So small a cell can't hold a shallow, hydrogen-like state. A state with no unpaired electron is spin-restricted. Each method has its own state of each charge, which is the lowest that it found, except that one with a spread carrier has to be 0.7 eV lower to count, and one with a carrier trapped elsewhere 0.5 eV. Charges that weren't tried can be lower, as the film itself can trap further carriers. A bond is any contact within 0.45 Å of the covalent radii's sum that no third atom bridges at over 80°. Formation energies have the Fermi level at the method's own valence edge, and exchange atoms with bcc Nb and Si. They leave out what the glass itself gained, where undoing the defect shows a gain. If the Nb held all the change, its formal valence would be the charge plus 4. An atom's spin or share is that in its Voronoi cell.", "charges_tried": ["+1", "0", "−1"], "site": "5 of 6", "place_angstrom": [9.46, 4.92, 11.15], "bonds_of_the_Si_that_was_there_in_r2scan": "O at 1.61, O at 1.64, O at 1.67, O at 1.68 Å", "the_host_cells_atoms_by_number_of_bonds_in_r2scan": {"Hf": {"5": 5, "6": 9, "7": 4}, "O": {"2": 40, "3": 29, "4": 3}, "Si": {"4": 18}}, "structure_before_relaxing_made_from_the_r2scan_host": {"lattice_angstrom": [[11.917, 0.089, -0.048], [0.1, 10.959, -0.023], [-0.044, -0.022, 11.707]], "positions_angstrom": {"Hf1": [8.77, 1.28, 11.3], "Hf2": [3.52, 7.93, 1.06], "Hf3": [5.63, 10.28, 0.23], "Hf4": [7.26, 10.35, 9.0], "Hf5": [11.68, 1.98, 4.82], "Hf6": [3.83, 9.63, 4.35], "Hf7": [6.43, 8.06, 6.2], "Hf8": [4.87, 8.41, 9.19], "Hf9": [7.52, 6.52, 8.94], "Hf10": [10.15, 3.34, 2.2], "Hf11": [7.11, 8.44, 2.9], "Hf12": [7.24, 3.29, 9.19], "Hf13": [11.33, 5.19, 5.19], "Hf14": [0.29, 3.2, 10.49], "Hf15": [1.76, 10.79, 9.39], "Hf16": [8.92, 8.49, 11.28], "Hf17": [0.06, 0.48, 0.44], "Hf18": [10.35, 4.05, 7.98], "O19": [3.36, 3.97, 8.41], "O20": [3.06, 6.53, 9.05], "O21": [10.43, 0.71, 10.25], "O22": [10.52, 1.32, 3.08], "O23": [12.01, 10.23, 8.63], "O24": [5.75, 6.94, 8.07], "O25": [9.33, 9.65, 9.22], "O26": [10.73, 4.71, 10.14], "O27": [1.11, 6.04, 4.98], "O28": [8.04, 8.33, 4.79], "O29": [8.25, 10.84, 2.82], "O30": [1.53, 7.56, 7.08], "O31": [10.36, 8.79, 5.96], "O32": [9.82, 6.41, 4.9], "O33": [5.85, 2.89, 10.71], "O34": [8.52, 4.91, 8.46], "O35": [10.9, 3.3, 6.06], "O36": [6.68, 6.6, 2.67], "O37": [0.69, 7.6, 9.62], "O38": [2.1, 0.93, 7.92], "O39": [6.04, 6.36, 5.38], "O40": [10.88, 8.17, 11.49], "O41": [10.05, 0.55, 7.5], "O42": [5.52, 9.01, 1.8], "O43": [1.62, 1.9, 5.44], "O44": [7.21, 8.32, 9.88], "O45": [6.12, 0.85, 1.35], "O46": [4.07, 4.96, 10.86], "O47": [11.17, 2.48, 0.46], "O48": [8.79, 6.39, 10.75], "O49": [5.72, 9.12, 4.58], "O50": [7.51, 0.25, 7.24], "O51": [1.34, 0.48, 1.91], "O52": [11.59, 3.72, 3.56], "O53": [8.39, 8.41, 1.4], "O54": [8.7, 1.75, 5.4], "O55": [8.72, 2.66, 7.79], "O56": [5.89, 9.38, 7.68], "O57": [8.45, 2.06, 1.49], "O58": [3.17, 10.62, 5.87], "O59": [5.26, 4.59, 3.55], "O60": [1.71, 7.49, 0.34], "O61": [3.64, 10.64, 0.53], "O62": [10.53, 9.63, 3.43], "O63": [11.61, 11.06, 5.31], "O64": [3.98, 2.03, 6.62], "O65": [7.8, 10.4, 11.31], "O66": [11.17, 5.58, 7.12], "O67": [5.84, 3.29, 7.88], "O68": [8.3, 7.44, 7.07], "O69": [1.64, 4.57, 10.28], "O70": [4.63, 8.21, 11.17], "O71": [11.74, 2.81, 8.69], "O72": [3.7, 0.37, 3.22], "O73": [0.91, 9.76, 11.18], "O74": [3.19, 7.84, 5.03], "O75": [5.96, 4.7, 0.99], "O76": [5.39, 10.35, 9.91], "O77": [4.39, 4.5, 6.05], "O78": [10.21, 10.81, 1.0], "O79": [7.63, 1.3, 9.68], "O80": [8.87, 3.71, 3.67], "O81": [2.84, 9.01, 8.9], "O82": [6.82, 2.05, 3.62], "O83": [2.78, 9.19, 2.49], "O84": [6.51, 5.19, 10.09], "O85": [8.66, 3.46, 10.85], "O86": [9.91, 4.9, 1.0], "O87": [6.94, 3.88, 5.46], "O88": [0.75, 8.63, 4.77], "O89": [1.23, 1.33, 10.74], "O90": [4.13, 6.35, 1.94], "Si91": [8.7, 1.27, 6.96], "Si92": [7.29, 1.24, 2.34], "Si93": [7.84, 2.89, 4.58], "Si94": [0.51, 8.15, 11.15], "Si95": [2.66, 1.13, 6.41], "Si96": [5.55, 4.38, 11.16], "Si97": [5.65, 4.84, 5.11], "Si98": [10.5, 10.73, 8.84], "Si99": [9.23, 7.66, 5.71], "Si100": [9.9, 10.86, 2.62], "Si101": [11.31, 9.56, 4.89], "Si102": [1.93, 7.63, 8.61], "Si103": [4.38, 3.44, 7.26], "Si104": [5.5, 5.56, 2.29], "Si105": [2.92, 10.8, 1.99], "Si106": [3.04, 4.97, 9.63], "Si107": [1.69, 7.47, 5.45], "Nb108": [9.46, 4.92, 11.15]}}, "gap_in_hse06_ev": 5.92, "gap_in_r2scan_ev": 4.71, "levels": [{"charges": "+1/0", "above_valence_edge_in_hse06_ev": 4.05, "below_conduction_edge_in_hse06_ev": 1.87, "above_valence_edge_in_r2scan_ev": 3.31}, {"charges": "0/−1", "above_valence_edge_in_hse06_ev": 5.2, "below_conduction_edge_in_hse06_ev": 0.72, "above_valence_edge_in_r2scan_ev": 4.31}], "vertical_levels": [{"from_charge": "+1", "to_charge": "0", "above_valence_edge_in_hse06_ev": 5.37, "below_conduction_edge_in_hse06_ev": 0.55}, {"from_charge": "0", "to_charge": "+1", "above_valence_edge_in_hse06_ev": 2.73, "below_conduction_edge_in_hse06_ev": 3.19}, {"from_charge": "−1", "to_charge": "0", "above_valence_edge_in_hse06_ev": 3.84, "below_conduction_edge_in_hse06_ev": 2.08}], "u_by_charge_in_hse06_ev": {"0": 1.15}, "states_in_hse06": [{"charge": "+1", "unpaired_electrons": 0, "lowest_of_the_charges_tried_at_fermi_levels": "below 4.05 eV", "formation_energy_in_r2scan_ev": -2.04, "correction_included_in_hse06_ev": 0.31, "bonds_of_the_added_Nb": "O at 1.81, O at 1.82, O at 1.92, O at 1.93, O at 2.34, O at 2.35 Å", "unpaired_electrons_tried_in_either_method": [0], "starts": {"HSE06": 1, "r²SCAN": 7}, "largest_force_ev_per_angstrom": 0.016, "relaxed_positions_of_atoms_that_moved_over_0.15_angstrom": {"Hf1": [8.7, 1.15, 11.27], "Hf5": [11.84, 1.95, 4.77], "Hf9": [7.62, 6.6, 8.84], "Hf14": [0.47, 3.25, 10.59], "Hf16": [8.99, 8.65, 11.28], "Hf18": [10.42, 3.89, 7.92], "O24": [5.79, 6.8, 8.14], "O26": [10.91, 4.77, 10.27], "O34": [8.71, 4.85, 8.74], "O40": [10.93, 8.28, 11.58], "O44": [7.09, 8.33, 9.79], "O46": [4.41, 5.19, 10.66], "O47": [11.35, 2.58, 0.54], "O48": [8.97, 6.8, 10.49], "O58": [3.31, 10.67, 5.93], "O64": [4.1, 2.04, 6.8], "O67": [5.85, 3.62, 7.95], "O69": [1.89, 4.58, 10.5], "O75": [5.91, 4.58, 1.07], "O84": [7.01, 5.14, 10.43], "O85": [8.77, 3.14, 10.76], "O86": [9.67, 4.9, 1.09], "Si96": [5.71, 4.41, 11.2], "Nb108": [9.27, 4.98, 11.02]}}, {"charge": "0", "unpaired_electrons": 1, "carriers": "on or beside the defect", "lowest_of_the_charges_tried_at_fermi_levels": "above 4.05 eV and below 5.20 eV", "formation_energy_in_r2scan_ev": 1.28, "bonds_of_the_added_Nb": "O at 1.83, O at 1.98, O at 2.00, O at 2.02, O at 2.27, O at 2.49 Å", "atoms_with_most_spin": [{"atom": "Nb108", "spin": 0.77}], "unpaired_electrons_tried_in_either_method": [1], "starts": {"HSE06": 2, "r²SCAN": 9}, "largest_force_ev_per_angstrom": 0.013, "relaxed_positions_of_atoms_that_moved_over_0.15_angstrom": {"Hf9": [7.63, 6.62, 8.84], "Hf16": [9.01, 8.66, 11.26], "O34": [8.6, 4.87, 8.71], "O40": [10.94, 8.3, 11.61], "O44": [7.03, 8.37, 9.77], "O46": [4.37, 5.21, 10.67], "O47": [11.32, 2.56, 0.54], "O48": [8.99, 6.89, 10.37], "O58": [3.3, 10.68, 5.92], "O64": [4.08, 2.05, 6.77], "O67": [5.85, 3.59, 7.95], "O69": [1.84, 4.59, 10.49], "O71": [11.9, 2.84, 8.72], "O75": [5.87, 4.58, 1.09], "O84": [6.98, 5.22, 10.49], "O85": [8.76, 3.1, 10.74], "O86": [9.77, 4.94, 1.15], "Si96": [5.69, 4.44, 11.21], "Nb108": [9.15, 5.03, 11.13]}}, {"charge": "−1", "unpaired_electrons": 2, "carriers": "on or beside the defect", "lowest_of_the_charges_tried_at_fermi_levels": "above 5.20 eV", "formation_energy_in_r2scan_ev": 5.59, "correction_included_in_hse06_ev": 0.01, "bonds_of_the_added_Nb": "O at 1.93, O at 2.00, O at 2.02, O at 2.06, O at 2.60 Å", "atoms_with_most_spin": [{"atom": "Nb108", "spin": 1.48}], "other_minima": [{"uncorrected_energy_over_this_in_hse06_ev": 0.1, "unpaired_electrons": 0}], "unpaired_electrons_tried_in_either_method": [0, 2], "starts": {"HSE06": 3, "r²SCAN": 14}, "largest_force_ev_per_angstrom": 0.03, "relaxed_positions_of_atoms_that_moved_over_0.15_angstrom": {"Hf4": [7.15, 10.45, 8.95], "Hf16": [9.0, 8.77, 11.34], "O26": [10.94, 4.64, 9.96], "O34": [8.65, 4.99, 8.72], "O44": [6.95, 8.48, 9.77], "O48": [8.77, 6.96, 10.58], "O56": [5.79, 9.45, 7.58], "O69": [1.75, 4.44, 10.35], "O70": [4.53, 8.33, 11.14], "O76": [5.28, 10.47, 9.86], "O85": [8.83, 3.24, 10.78], "O86": [10.12, 4.99, 1.3], "Nb108": [9.44, 5.16, 11.19]}}]}